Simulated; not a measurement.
{"formula": "Ca7Mg", "space_group": "I4/mmm", "property": "Bader charges", "method": {"name": "r²SCAN, with Bader's analysis of the density", "program": "our DFT code", "known_error": "In our tests on over 100 crystals, our DFT code's and VASP's mean charges of an element differed by 0.01 e in the median, and by about 0.3 e at most, in perchlorates, where our DFT code's match a calculation with all the electrons."}, "notes": ["Sites are numbered by element in the order of the structure's list, and are given only where an element's atoms differ by 0.05 e or more.", "A Bader charge is not an oxidation state: in a salt it's usually smaller, and in an alloy it also counts how the atoms share the space.", "Our own script averages the atoms' charges, and gives any maximum of the density on a bond between two like atoms of a non-metal or metalloid to those atoms.", "Electrons between the atoms, as in an electride, count as an atom's unless the density has a maximum there."], "structure": {"cell": {"a": 5.435, "c": 21.6}, "sites": [["Ca", "2a", 0, 0, 0], ["Ca", "4e", 0, 0, 0.2478], ["Ca", "8g", 0, 0.5, 0.1172], ["Mg", "2b", 0, 0, 0.5]], "relaxed_in": "r²SCAN", "starting_structure": "a calculated one from the Alexandria database"}, "values": {"mean_charges_e": {"Ca": 0.33, "Mg": -2.29}, "charges_of_unlike_sites_e": {"Ca1": -1.16, "Ca2": 0.13, "Ca3": 0.8}, "mean_basin_volumes_Å3": {"Ca": 35.6, "Mg": 69.5}}, "ground_state": {"method": "r²SCAN", "program": "our DFT code", "energy_above_hull_meV_per_atom": 27, "magnetic_order": "none"}, "run_times": {"this_property": ["Our DFT code, r²SCAN single point with Bader charges (8 atoms, 392 k-points): 47 s on 4 vCPUs (AMD EPYC)."]}}